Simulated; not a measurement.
{"formula": "Sn2GeF6", "space_group": "P-1", "property": "Bader charges", "method": {"name": "r²SCAN, with Bader's analysis of the density", "program": "our DFT code", "known_error": "In our tests on over 100 crystals, our DFT code's and VASP's mean charges of an element differed by 0.01 e in the median, and by about 0.3 e at most, in perchlorates, where our DFT code's match a calculation with all the electrons."}, "notes": ["A Bader charge is not an oxidation state: in a salt it's usually smaller, and in an alloy it also counts how the atoms share the space.", "Our own script averages the atoms' charges, and gives any maximum of the density on a bond between two like atoms of a non-metal or metalloid to those atoms.", "The values leave out spin–orbit coupling.", "The remaining notes are on the crystal's structure and ground state.", "The gap of a halide in r²SCAN is typically 25 to 35% too narrow, by our tests."], "values": {"mean_charges_e": {"Sn": 1.61, "Ge": 1.51, "F": -0.79}, "mean_basin_volumes_Å3": {"Sn": 24.0, "Ge": 19.5, "F": 15.3}}, "structure": {"cell": {"a": 6.992, "b": 7.176, "c": 7.226, "alpha": 86.64, "beta": 85.49, "gamma": 62.11}, "sites": [["Sn", "2i", 0.0809, 0.0355, 0.2592], ["Sn", "2i", 0.4148, 0.3654, 0.2692], ["Ge", "2i", 0.2606, 0.2751, 0.8008], ["F", "2i", 0.1266, 0.3499, 0.2736], ["F", "2i", 0.1751, 1.0119, 0.5245], ["F", "2i", 0.2286, 0.6901, 0.2856], ["F", "2i", 0.3252, 0.442, 0.9493], ["F", "2i", 0.3317, 0.3984, 0.5909], ["F", "2i", 0.4404, 0.9372, 0.1949]], "relaxed_in": "r²SCAN", "starting_structure": "a calculated one from the Alexandria database"}, "ground_state": {"method": "r²SCAN", "program": "our DFT code", "energy_above_hull_meV_per_atom": 34, "magnetic_order": "none"}, "run_times": {"this_property": ["Our DFT code, r²SCAN single point with Bader charges (18 atoms, 140 k-points): 15 s on 16 vCPUs (AMD EPYC)."]}}